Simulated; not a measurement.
{"formula": "Ba2Mg(BO3)2", "space_group": "R-3m", "property": "point defect", "of": {"defect": "Ba on Mg's site"}, "method": {"name": "HSE06 supercell at one k-point, with the atoms held where r²SCAN left them after a search in PBEsol, and corrected for its size", "program": "VASP 6.6.1, with our DFT code for the band gap and the permittivities, and pydefect 0.10.1 for the correction"}, "notes": ["Charges from +2 to −4 were calculated, in a supercell of 66 atoms whose images lie 9.9 Å apart. There, at one mean-value k-point, away from Γ, VASP relaxed 24 defect structures with PBEsol, and then, with r²SCAN, the best at each charge that the defect held. A relaxation stops, often at its first step in the second functional, once it is predicted to gain under 4 meV more in the first or 8 meV in the second, and that gain is counted. One that runs out of steps may have up to 50 meV left. The size correction (after Kumagai and Oba) uses a static permittivity of 10.7 to 12.5 by axis.", "VASP then ran HSE06 on six of the defect's structures and on the perfect cell, with the atoms held. Those are the states that were stable in r²SCAN or might become so, and the hybrid hasn't tested any other charge. The valence-band top is the perfect cell's highest level, moved by r²SCAN's step from its k-point to the true top, and the gap of 6.6 eV is HSE06's by our DFT code.", "An electron that might trap itself beside it wasn't sought.", "The remaining notes are on the crystal's structure and ground state.", "The gap in r²SCAN is typically 20 to 30% too narrow, by our tests."], "caution": "Some of these results are doubtful; see the notes after them.", "structure": {"cell": {"a": 5.352, "c": 16.563}, "sites": [["Ba", "6c", 0, 0, 0.2238], ["Mg", "3a", 0, 0, 0], ["B", "6c", 0, 0, 0.4101], ["O", "18h", 0.1495, 0.8505, 0.5908]], "relaxed_in": "r²SCAN", "starting_structure": "a measured one from the Crystallography Open Database"}, "values": {"stable_charges": null, "transition_levels": null}, "ground_state": {"method": "r²SCAN", "program": "our DFT code", "energy_above_hull_meV_per_atom": 0, "magnetic_order": "none"}, "notes_on_the_results": {"notes": ["Its levels in HSE06 aren't settled, since the study in r²SCAN, with self-interaction taken out, traps a hole on it, and the hybrid binds it less than that study does, and by under 0.6 eV if at all, on a structure from that study.", "Counting from the valence-band top, the study from r²SCAN's energies, in the same gap, has (+1/0) at 0.32 eV; (0/−1) at 5.61 eV; (−1/−3) at 5.96 eV; (−3/−4) at 6.49 eV. That study's energy at a charge of +1 isn't plain r²SCAN's, whose self-interaction tends to spread a carrier. The trapped hole's energy is taken from its orbital, as calculated in the same structure without that carrier. Not all of that study's levels are settled.", "These further numbers aren't settled. By HSE06's own states, at +1, 0, −1, −2, −3 and −4, (+1/0) lies 0.26 eV inside the valence band, (0/−1) lies 0.96 eV below the conduction-band bottom, (−1/−3) lies 0.65 eV below the conduction-band bottom and (−3/−4) lies 0.11 eV below the conduction-band bottom."], "on_the_method": {"known_error": "This sort of defect wasn't checked systematically, but donors' levels deeper than 0.1 eV were 0.3 eV from measured ones on average, and anion vacancies' 0.5 eV."}}, "run_times": {"this_property": ["Our DFT code, r²SCAN single point (11 atoms, 108 k-points): 3 s on 4 vCPUs (AMD EPYC 9R45).", "Our DFT code, HSE06 single point with band energies (11 atoms, 50 k-points, bands at 1 k-point): 16 s on 16 vCPUs (AMD EPYC).", "Our DFT code, r²SCAN single point with band energies (11 atoms, 196 k-points, bands at 4 k-points): 7 s on 4 vCPUs (AMD EPYC).", "Our DFT code, r²SCAN DFPT Γ-point phonons, permittivity and Born charges with their ground state (11 atoms, 108 k-points, further k-points of its own for the field's response): 48 s on 4 vCPUs (Intel Xeon 6975P-C).", "pydefect, finite-size charge corrections, 34 runs: 2 to 5 s each on 4 vCPUs, summing to 82 s.", "Its runs, timed or not, include those on the perfect crystal, and the semilocal search for the defect's structures."]}}